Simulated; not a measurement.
{"step": "Mo((CH3)3CN)2(N(CH3)2)2* → Mo((CH3)3CN)(N(CH3)2)2* + (CH3)3CN*", "covered_by": "B*, 42 in the cell, or 24.0 a nm²", "face": "Mo(110)", "about": "Part of a network of reactions for the thermal atomic layer deposition of Mo on itself. The slab was cut from the crystal at rev-vdW-DF2's lattice (a = 3.149 Å), and is 6.7 Å thick, with its lowest 50% of atoms held. In rev-vdW-DF2's tests of this slab with Cl, CO and an adatom, a finer k-mesh than the energies' moved an energy of adsorption by up to 0.03 eV (1.5%), a wider cell (where the site was the same) by 0.02 eV (0.8%), and more held layers by 0.02 eV (0.9%), where the percentages are of those energies' mean size. ", "method": "Plane-wave PAW DFT in our DFT code. rev-vdW-DF2 made the structures and vibrations, from starts that learned potentials proposed, and r²SCAN+rVV10, optB88-vdW and RPBE are single points on those structures. optB88-vdW is close kin to rev-vdW-DF2, so their agreement shows little. RPBE has no dispersion, so it binds large fragments too weakly, to the slab and to each other. A star marks what is adsorbed. Energies are electronic, with no zero-point energy unless they say so. PET-MAD ran with D3 dispersion. The slab is Mo100, with its lowest 50 atoms held, in a cell of 1.75 nm² by 30 Å, with a dipole correction. Its k-mesh is 2×2 shifted for structures and 3×3 for energies, which are extrapolated from a Gaussian smearing of 0.2 eV. Each energy had a search for lower electronic states. rev-vdW-DF2's also tested for a magnet, and the other methods have spin only where it found one. In a bond or a structure the slab's atoms are marked (s) and the layer's (l), and z is from the slab's highest atom under the layer alone. Atoms count as bonded within 1.22 times the sum of their covalent radii plus 0.1 Å, and hollows of different stacking aren't told apart. Wavenumbers are with the slab held still, so by the reduced mass the stretch of a bond to one of its atoms is too low, by up to about half where that atom is much the lighter. The layer is held still too, so the stretch of a heavy atom's bond to one of its light atoms can be several times too low. The layer serves as the surface. Its atoms stay near their places in the lowest arrangement found in which all touch the slab, and none of the slab's moves by over about 1.8 Å. Each energy is taken against that layer alone. Whatever the equation names is added to the whole layer. Whether such a layer would form, or last at a process's temperature, isn't tested here. Each reactant and product is at its lowest found, in a cell of its own with the whole layer. But Mo((CH3)3CN)2(N(CH3)2)2* was sought by landing the free molecule, so a lower form may lie behind a barrier. A path may pass through such a form, and the values still count from the given one.", "the_layer_alone_in_rev-vdW-DF2": {"copies_by_their_bonds": {"B to 3 Mo": 34, "B to 4 Mo": 5, "B to 1 Mo": 3}, "contacts_of_bonding_length_between_copies": {"B–B": 69}}, "search": "The learned potential PET-MAD began 18 scans and 40 guesses with the bonds half made, and refined the lowest. DFT tried 2 of its lowest paths, and a lower one may exist. Moves between sites are taken to be faster than the step.", "known_errors": ["Against 15 barriers of small molecules on Ru, Rh, Ir and NiAl, derived from measurements (three are those of functionals that match molecular beams, one of them RPBE), the mean absolute error was 0.41 eV (46% of the mean size) in rev-vdW-DF2, 0.50 (55%) in r²SCAN+rVV10, 0.35 (39%) in optB88-vdW and 0.16 (18%) in RPBE. On average rev-vdW-DF2 put the 7 from the gas 0.56 eV (77%) too low, the 5 splittings on the surface 0.29 eV (31%) too low and the 3 recombinations 0.28 eV (22%) too high. In rev-vdW-DF2, 29 differences between them of over 0.2 eV (0.87 on average) were 58% off, and 86% had the right sign. So rev-vdW-DF2 missed our pass mark (0.2 eV and 25%, with differences under 50% off and 85% right in sign). RPBE met it. Trends between faces are barely tested. No measured case had a halogen, a precursor or a large ligand, or was on Mo or a silicide.", "In all 26 whole reactions that were checked against tabulated enthalpies (of metal halides, carbonyls and RuO₄), all four methods put the way from the gaseous precursor to the film too far uphill, by a mean 1.6 to 1.9 eV a molecule (47% to 57% of the mean size). Their spread doesn't show this error, and how it's shared among the steps is unknown.", "That check is of clean faces. Among spectators only two values were checked, water's binding among O on Ru and CO's barrier to burning among O on Rh (with 0.44 of a layer, against the measured 0.5), and the mean absolute error was 0.18 eV (20% of the mean size) in rev-vdW-DF2, 0.33 (37%) in r²SCAN+rVV10, 0.18 (21%) in optB88-vdW and 0.27 (30%) in RPBE. These are too few for a pass.", "A lower arrangement may exist. A fragment that is no step's reactant has seldom had such a start.", "Of 161 random states and tops on covered faces, a search twice as long from another seed found one lower by over 0.1 eV for 29 (18%), by 1.12 eV at most, and only a higher one for 25. It found one for 1 of the 2 that had none.", "In 14 random cases with no spin in the narrower cells, VASP's r²SCAN+rVV10 gave the saddles' heights over their two ends within 0.008 eV of this program's on average (1.0% of their mean size), and 0.04 eV at worst."], "outcome": "The top is a saddle that was converged on DFT's forces, with a negative curvature along its mode. DFT relaxations from its two sides gave the structures before and after it. Those could stop at 0.05 eV/Å, so either may be a shelf and no true minimum. It's the highest point of a path of several stages, not all of which DFT followed.", "top_above_the_reactants_eV": {"covered": {"rev-vdW-DF2": 1.28, "r²SCAN+rVV10": 1.36, "optB88-vdW": 1.29, "RPBE": 0.93, "range": "0.43 eV, 35% of their mean size (0.08 eV without RPBE)"}, "clean": {"rev-vdW-DF2": 0.46, "r²SCAN+rVV10": 0.46, "optB88-vdW": 0.44, "RPBE": 0.21}}, "top_above_the_free_molecule_eV": {"covered": {"rev-vdW-DF2": -3.0, "r²SCAN+rVV10": -3.02, "optB88-vdW": -3.02, "RPBE": 0.31, "range": "3.33 eV, 142% of their mean size (0.02 eV without RPBE)", "signs": "differ, but only by RPBE's"}, "clean": {"rev-vdW-DF2": -4.22, "r²SCAN+rVV10": -4.81, "optB88-vdW": -4.24, "RPBE": -0.22}}, "rise_of_the_top_from_the_clean_face_eV": {"rev-vdW-DF2": 1.22, "r²SCAN+rVV10": 1.79, "optB88-vdW": 1.22, "RPBE": 0.54, "range": "1.25 eV, 105% of their mean size (0.57 eV without RPBE)", "signs": "agree"}, "rates": {"about": "By transition-state theory, at kT/h over the highest in free energy of the top and the two sides, with no tunnelling, diffusion or count of equivalent paths. Where two fragments meet, a constant is per site, and is to be multiplied by both coverages. The adsorbate's atoms vibrate harmonically on a rigid slab, with imaginary modes and those under 50 cm⁻¹ raised to that, which understates the entropy of what is loosely bound. They leave out the layer's own vibrations and the entropy of its arrangements. The products apart have no energy here, so no rise to them is counted.", "°C": [200, 300, 400], "forward": {"rev-vdW-DF2_zero_point_change_to_the_top_eV": -0.07, "rev-vdW-DF2_prefactor_over_the_top_at_300_°C_per_s": "3.6e+13", "log10_rate_constant_per_s": {"rev-vdW-DF2": [0.7, 3.0, 4.6], "r²SCAN+rVV10": [-0.2, 2.3, 4.0], "optB88-vdW": [0.6, 2.9, 4.5], "RPBE": [4.4, 6.0, 7.2], "range": [4.6, 3.7, 3.2], "range_without_RPBE": [0.9, 0.7, 0.6]}}, "from_the_gas": {"about": "Of an ideal gas that is trapped at every collision, and then either leaves or takes this step, on 15 sites a nm².", "collisions_per_site_and_s_at_10_Pa": [4500.0, 4100.0, 3700.0], "log10_chance_per_collision": {"rev-vdW-DF2": [0.0, 0.0, 0.0], "r²SCAN+rVV10": [0.0, 0.0, 0.0], "optB88-vdW": [0.0, 0.0, 0.0], "RPBE": [-16.6, -15.7, -15.0], "range": [16.6, 15.7, 15.0], "range_without_RPBE": [0.0, 0.0, 0.0]}}}, "in_rev-vdW-DF2": {"apart": {"Mo((CH3)3CN)2(N(CH3)2)2*": "Mo to 7 B; N to 1 B (×3)"}, "along_the_path": {"before": {"eV_against_the_top_on_the_structures_mesh": -1.26, "parting_Mo1–N29_Å": 2.11, "bonded": "Mo to 7 B; N to 1 B (×3)"}, "top": {"eV_against_the_top_on_the_structures_mesh": 0.0, "parting_Mo1–N29_Å": 3.68, "bonded": "Mo to 6 B and 1 Mo; N to 1 B (×3)"}, "after": {"eV_against_the_top_on_the_structures_mesh": -0.22, "parting_Mo1–N29_Å": 4.53, "bonded": "Mo to 6 B and 1 Mo; N to 1 B (×3)"}}, "at_the_top": {"bonds_to_the_slab_Å": {"Mo1–B(l)": [2.21, 2.25, 2.34, 2.4, 2.61, 2.78], "Mo1–Mo(s)": [3.34], "N29–B(l)": [1.34], "N34–B(l)": [1.53], "N43–B(l)": [1.57]}, "own_bonds_Å": {"C2–C6": 1.54, "C6–C7": 1.54, "C6–C11": 1.54, "Mo1–N15": 1.76, "C6–N15": 1.45, "C16–C20": 1.54, "C20–C21": 1.54, "C20–C25": 1.54, "C20–N29": 1.44, "Mo1–N34": 2.25, "C30–N34": 1.48, "N34–C35": 1.48, "Mo1–N43": 2.19, "C39–N43": 1.48, "N43–C44": 1.47}, "bader_charge_e": -1.2, "bader_charges_e": {"Mo1": 1.55, "C2": 0.03, "C6": 0.38, "C7": 0.02, "C11": 0.03, "N15": -0.97, "C16": 0.03, "C20": 0.43, "C21": 0.03, "C25": 0.02, "N29": -1.56, "C30": 0.28, "N34": -1.33, "C35": 0.29, "C39": 0.3, "N43": -1.29, "C44": 0.28}, "work_function_eV": {"the_layer_alone": 5.47, "with_it": 4.3}, "wavenumbers_cm-1": "33 37 41 63 67 71 99 120 138 150 157 166 174 176 183 186 205 218 222 226 244 249 259 263 276 282 287 293 308 319 332 343 345 346 352 362 365 370 372 441 444 458 488 516 521 548 560 570 614 783 788 882 888 893 899 915 924 925 933 999 1001 1005 1006 1008 1012 1063 1070 1101 1112 1115 1120 1127 1133 1167 1174 1180 1183 1184 1215 1216 1230 1329 1333 1337 1340 1362 1372 1378 1385 1406 1410 1410 1413 1416 1418 1421 1423 1424 1427 1428 1431 1435 1437 1439 1441 1443 1448 1448 1452 1456 1467 2900 2913 2925 2926 2929 2939 2945 2947 2947 2951 2970 2975 2996 2999 3006 3009 3010 3012 3014 3016 3016 3020 3022 3028 3035 3047 3052 3061 3063 3090", "structure_Å": "Mo1 0.00 0.00 3.07; C2 -0.56 -2.90 5.81; H3 -1.12 -3.51 6.54; H4 0.36 -2.56 6.29; H5 -0.30 -3.54 4.95; C6 -1.44 -1.71 5.37; C7 -2.75 -2.28 4.79; H8 -3.24 -2.89 5.56; H9 -3.44 -1.49 4.48; H10 -2.54 -2.92 3.92; C11 -1.70 -0.81 6.59; H12 -2.16 -1.41 7.39; H13 -2.38 0.02 6.34; H14 -0.76 -0.39 6.96; N15 -0.75 -0.94 4.36; C16 2.03 5.07 5.32; H17 2.57 5.58 6.14; H18 0.97 5.02 5.58; H19 2.13 5.68 4.41; C20 2.61 3.66 5.09; C21 2.46 2.84 6.38; H22 1.40 2.72 6.64; H23 2.97 3.35 7.22; H24 2.91 1.85 6.27; C25 4.09 3.77 4.70; H26 4.68 4.21 5.51; H27 4.21 4.39 3.80; H28 4.51 2.77 4.47; N29 1.84 3.03 4.04; C30 -1.40 2.69 3.79; H31 -2.17 3.46 3.59; H32 -1.46 2.41 4.86; H33 -0.41 3.09 3.60; N34 -1.69 1.49 2.98; C35 -2.99 0.96 3.47; H36 -2.88 0.68 4.52; H37 -3.30 0.09 2.89; H38 -3.75 1.75 3.39; C39 2.06 -2.29 3.76; H40 1.35 -2.92 3.21; H41 1.84 -2.32 4.83; H42 3.08 -2.68 3.60; N43 1.98 -0.89 3.30; C44 2.93 -0.08 4.09; H45 2.85 0.98 3.85; H46 2.71 -0.22 5.16; H47 3.97 -0.43 3.90; Mo(s) 0.42 0.23 -0.23; B(l) 1.88 -0.70 1.75; B(l) 0.23 -1.43 1.35; B(l) 0.48 1.99 1.45; B(l) -1.19 1.31 1.54; B(l) 1.91 1.13 1.39; B(l) -1.27 -0.58 1.36; B(l) 1.85 3.13 2.70"}}, "doubts": ["Some of these results are doubtful; see the notes after them."], "notes_on_the_results": {"doubts": ["On a rigid slab the saddle has no imaginary mode, so its lowest one is left out of the rates.", "The top moves an atom of the slab or the layer by 0.78 Å, so it doesn't simply lie on the face as that was cut."]}, "run_times": ["a search for a fragment's layers with the learned potential PET-MAD (142 atoms): 2,885 s on 16 vCPUs (AMD EPYC).", "anneals by molecular dynamics, and relaxations with a learned potential, and not DFT (142 atoms): 61 s on one shared H100.", "relaxations with a learned potential, and not DFT (142 atoms): 2 s on one shared H100.", "rev-vdW-DF2 relaxation of a slab in our DFT code, 5 runs (142 atoms): 243 to 741 s each on 16 vCPUs (AMD EPYC, Intel Xeon).", "rev-vdW-DF2 single point on a slab in our DFT code, with a search for lower electronic states, 2 runs (142 atoms): 94 to 507 s each on 16 vCPUs (AMD EPYC).", "a search for a fragment's poses with the learned potential PET-MAD (189 atoms): 2,707 s on 16 vCPUs (AMD EPYC).", "a search for a step's saddles with the learned potential PET-MAD (189 atoms): 6,280 s on 16 vCPUs (AMD EPYC).", "a run of our DFT code that needed more memory, 3 runs (142 to 189 atoms): 271 to 2,252 s each on 16 vCPUs (AMD EPYC).", "rev-vdW-DF2 search for a saddle and its ends in our DFT code, with the learned potential PET-MAD choosing the steps (189 atoms): 2,772 s on 32 vCPUs (AMD EPYC).", "rev-vdW-DF2 single point on a slab in our DFT code, with a search for lower electronic states, 2 runs (142 to 189 atoms): 404 to 409 s each on 32 vCPUs (AMD EPYC).", "r²SCAN+rVV10 single point on a slab in our DFT code, with a search for lower electronic states, 2 runs (142 to 189 atoms): 440 to 1,386 s each on 16 vCPUs (AMD EPYC, Intel Xeon).", "optB88-vdW single point on a slab in our DFT code, with a search for lower electronic states, 2 runs (142 to 189 atoms): 183 to 324 s each on 16 vCPUs (AMD EPYC, Intel Xeon).", "RPBE single point on a slab in our DFT code, with a search for lower electronic states, 2 runs (142 to 189 atoms): 148 to 192 s each on 16 vCPUs (AMD EPYC).", "rev-vdW-DF2 search for a saddle and its ends in our DFT code, with the learned potential PET-MAD choosing the steps (189 atoms): 1,532 s on 16 vCPUs (AMD EPYC).", "rev-vdW-DF2 force constants of an adsorbate by finite differences in our DFT code, 8 runs (189 atoms): 1,921 to 12,137 s each on 16 vCPUs (AMD EPYC, Intel Xeon)."]}